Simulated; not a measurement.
{"formula": "SrP2S6", "space_group": "C2/c", "property": "orbital make-up of the electronic states", "method": {"name": "r²SCAN+rVV10, with Löwdin's projections of the states", "program": "our DFT code", "known_error": "In our tests on 61 crystals, our DFT code and VASP agreed within 0.05 eV on a centre and 1 point on a share nine times in ten, but another choice of orbitals often changes a share by 10 to 60% of itself, and typically moves a centre by 0.1 eV, or by 0.3 for an early metal's d and 0.7 for a metal's p."}, "notes": ["Our DFT code projects the states on free atoms' orbitals, made orthogonal by Löwdin's method, and our own script averages over energy, so counts and shares are approximate.", "A shell's centre is the mean energy of the middle 80% of its filled states, over all its element's atoms, and its marks are the means around their 10% and 90% points. Its count includes its share of the bonds, so a formally empty shell has one too.", "Energies are from the valence-band top, and states are counted down to −17 eV. A shell may have gaps between its marks, so its centre is a mean and needn't be a level. Weight in a distant band can pull a mark far out, and the centre too.", "The shares of the highest filled and the lowest empty state are means over any states that are degenerate with them. Those within 0.3 eV can differ, since a flatter band nearby can outweigh that state.", "The rest of the states lies in shells that aren't named, such as most elements' outer s, or in no orbital, as between the atoms. At the lowest empty state it is so large that the named shells are a poor description. Most metals' empty p shells aren't projected on, so their neighbours' counts and shares take in part of that weight.", "The empty d shell of Sr is projected on for the shares, and not for the counts.", "The d shell of Sr is wide enough to take in part of the neighbours' states, so its weight in the filled states can be too high.", "The remaining notes are on the crystal's structure and ground state.", "The gap in r²SCAN+rVV10 is typically 20 to 30% too narrow, by our tests."], "structure": {"cell": {"a": 12.038, "b": 13.011, "c": 5.684, "beta": 98.77}, "sites": [["Sr", "4e", 0, 0.1294, 0.25], ["P", "8f", 0.2073, 0.4231, 0.2268], ["S", "8f", 0.1234, 0.0848, 0.7458], ["S", "8f", 0.1276, 0.3043, 0.0727], ["S", "8f", 0.1492, 0.4353, 0.5586]], "relaxed_in": "r²SCAN+rVV10", "starting_structure": "a calculated one from the Alexandria database"}, "values": {"filled_shells": {"P 3p": {"electrons_per_atom": 2.8, "centre_eV": null, "lower_mark_eV": null, "upper_mark_eV": -3.6}, "S 3p": {"electrons_per_atom": 4.6, "centre_eV": -2.56, "lower_mark_eV": -6.6, "upper_mark_eV": -0.6}}, "shares_within_0.3_eV_of_the_valence_band_top_percent": {"S 3p": 94, "P 3p": 1, "Sr 4d": 1, "the rest": 4}, "shares_within_0.3_eV_of_the_conduction_band_bottom_percent": {"S 3p": 45, "P 3p": 9, "Sr 4d": 8, "the rest": 38}, "shares_of_the_highest_filled_state_percent": {"S 3p": 96, "P 3p": 1, "the rest": 3}, "shares_of_the_lowest_empty_state_percent": {"S 3p": 44, "P 3p": 9, "Sr 4d": 8, "the rest": 40}}, "ground_state": {"method": "r²SCAN+rVV10", "program": "our DFT code", "energy_above_hull_meV_per_atom": 95, "magnetic_order": "none"}, "notes_on_the_results": {"notes": ["Part of P 3p lies far down, among the s bands, which pull its lower mark down to −13.4 eV, and can pull its centre too, which comes out at −7.73 eV, so neither is given as a value."]}, "run_times": {"this_property": ["Our DFT code, r²SCAN+rVV10 single point with density of states, 2 runs (18 atoms, 45 k-points, 490-point k-mesh for the density of states): 29 to 35 s each on 16 vCPUs (AMD EPYC).", "Of these, the runs added for the analysis of the shells (methods run: r²SCAN+rVV10) used 9.3 vCPU-minutes.", "Of these, the runs added for the analysis of the band edges (methods run: r²SCAN+rVV10) used 7.7 vCPU-minutes.", "A calculation may also rest on runs that weren't added for it."]}}